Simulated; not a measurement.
{"material": "WSi₂ on F-terminated diamond(111)", "family": "contacts to diamond", "design": {"semiconductor": "diamond", "face": "(111)", "contact": "WSi2", "termination": "F"}, "name": "WSi₂ on F-terminated diamond(111)", "semiconductor": "diamond", "semiconductor_face": "(111)", "contact": "WSi2", "contact_structure": "MoSi₂ type", "contact_space_group": "I4/mmm", "spin": "none, so any magnetic order is left out", "terminating_element": "F", "segregated_element": null, "method": "Periodic cells of alternating semiconductor and contact, each with two interfaces and its own orientation of the contact, which takes the strain. The learned potential PET-MAD chose each cell's endings and arrangement. Our DFT code then relaxed all but the semiconductor's middle in r²SCAN (PAW, 480 eV). A barrier joins r²SCAN's Fermi level to the bulk's HSE06 band edges through the electrostatic potential in that middle, with spin–orbit coupling in the valence edge. It and the interface energy are means of the cell's two interfaces. The interface energy is against the bulk semiconductor and the strained contact, whose strain energy is the learned potential's, at the chemical potentials given, which are in the middle of any range that is left free, and against the pure element for any added atoms. That with no reservoir has each cell at the potentials that favour it least, of those that the two crystals allow. A relaxation has settled once its forces are under 0.12 eV/Å and the next step promises under 0.03 eV, or once they are under 0.35 eV/Å and two steps have gained under 0.03 eV.", "check_against_measurements": {"summary": "This method failed its comparison with measurements on such contacts. Against published hole barriers of 38 contacts on bare or terminated diamond, it was 0.62 eV off (root mean square), and 0.31 eV too high on average. The difference between two contacts or terminations was 0.66 eV off, which ties with the 0.67 eV of predicting none. Compounds and interface energies are unchecked. That comparison came before terminated faces were made to keep their order, and a rerun of most of those cases was no better. The calculated gap is 5.30 eV, against a measured 5.47 (as quoted by Baumann and Nemanich, Journal of Applied Physics 83, 2072, 1998). So these values are this method's, and aren't known to be a real contact's.", "properties": {}}, "notes": ["the interface energy includes the added atoms' binding, against their own gas or crystal, so it can be negative", "every interface is clean and at 0 K; the search lets the outer 3 to 4 Å of each crystal mix, which for a reactive metal can take up most or all of the contact, as that may be only 11 Å thick", "the search is short and can miss the lowest arrangement, and the barriers have no image lowering or band bending", "the k-mesh is shifted to leave out the zone's centre, so states at a band's very edge aren't sampled; a negative barrier means that the Fermi level lies in the band, and its size is rough", "VASP supplied the band edges' small steps from the k-mesh to the true extrema, and the spin–orbit shift", "each face has one terminating atom for each of its outer atoms, and the search favoured arrangements that keep that layer on it under the contact"], "electron_barrier_eV": 0.95, "hole_barrier_eV": 4.35, "hse06_band_gap_eV": 5.3, "interface_energy_J_per_m2": -3.13, "interface_energy_with_no_reservoir_J_per_m2": -3.13, "values_are": "means over the cells", "cells_without_a_result": 0, "barrier_standard_error_eV": 0.27, "barrier_standard_error_is": "from these cells' scatter", "chemical_potentials_against_the_elements_eV": {"C": 0.0, "W": -0.47, "Si": -0.23}, "cells": [{"contact_face": "(001)", "contact_strains_percent": [-0.2, -4.0], "area_angstrom2": 49.4, "formula": "C198F18Si40W20", "electron_barrier_eV": 1.22, "hole_barrier_eV": 4.08, "interface_energy_J_per_m2": -2.94, "k_mesh": [6, 2, 1], "largest_force_eV_per_angstrom": 0.072, "relaxation_settled": true, "thickest_mixed_layer_angstrom": 0.0, "contact_atoms": 60, "contact_atoms_over_3.6_angstrom_from_the_semiconductors": 60, "structure_from_the_learned_potential": {"lattice_angstrom": [[0.0, 4.361, 0.0], [-11.33, -2.18, 0.0], [-0.333, 1.241, 44.299]], "species": ["Si", "Si", "Si", "Si", "Si", "W", "W", "W", "W", "W", "Si", "Si", "Si", "Si", "Si", "F", "F", "F", "F", "F", "F", "F", "F", "F", "C", "C", "C", "C", "C", "C", "C", "C", "C", "C", "C", "C", "C", "C", "C", "C", "C", "C", "C", "C", "C", "C", "C", "C", "C", "C", "C", "C", "C", "C", "C", "C", "C", "C", "C", "C", "C", "C", "C", "C", "C", "C", "C", "C", "C", "C", "C", "C", "C", "C", "C", "C", "C", "C", "C", "C", "C", "C", "C", "C", "C", "C", "C", "C", "C", "C", "C", "C", "C", "C", "C", "C", "C", "C", "C", "C", "C", "C", "C", "C", "C", "C", "C", "C", "C", "C", "C", "C", "C", "C", "C", "C", "C", "C", "C", "C", "C", "C", "C", "C", "C", "C", "C", "C", "C", "C", "C", "C", "C", "C", "C", "C", "C", "C", "C", "C", "C", "C", "C", "C", "C", "C", "C", "C", "C", "C", "C", "C", "C", "C", "C", "C", "C", "C", "C", "C", "C", "C", "C", "C", "C", "C", "C", "C", "C", "C", "C", "C", "C", "C", "C", "C", "C", "C", "C", "C", "C", "C", "C", "C", "C", "C", "C", "C", "C", "C", "C", "C", "C", "C", "C", "C", "C", "C", "C", "C", "C", "C", "C", "C", "C", "C", "C", "C", "C", "C", "C", "C", "C", "C", "C", "C", "C", "C", "C", "C", "C", "C", "F", "F", "F", "F", "F", "F", "F", "F", "F", "Si", "Si", "Si", "Si", "Si", "W", "W", "W", "W", "W", "Si", "Si", "Si", "Si", "Si", "Si", "Si", "Si", "Si", "Si", "W", "W", "W", "W", "W", "Si", "Si", "Si", "Si", "Si", "Si", "Si", "Si", "Si", "Si", "W", "W", "W", "W", "W", "Si", "Si", "Si", "Si", "Si"], "cartesian_positions_angstrom": [[-5.539, 3.235, -17.57], [-3.273, 1.055, -17.57], [-1.007, 3.236, -17.569], [-7.805, 1.055, -17.569], [-10.071, -1.125, -17.569], [-3.274, 3.237, -16.307], [-5.54, 1.056, -16.307], [-1.008, 1.057, -16.306], [-7.806, -1.124, -16.306], [-10.072, 1.056, -16.306], [-3.271, 1.058, -15.009], [-5.536, 3.238, -15.009], [-1.006, 3.239, -15.009], [-7.802, 1.059, -15.008], [-10.069, -1.122, -15.009], [-7.565, -0.007, -11.885], [-10.067, -0.003, -11.89], [-1.266, 2.167, -11.89], [-11.329, 2.192, -11.887], [-3.773, 2.181, -11.898], [-2.512, 0.005, -11.896], [-6.298, 2.181, -11.892], [-5.025, 0.014, -11.891], [-8.809, 2.179, -11.886], [-2.518, 0.0, -10.522], [-6.295, 2.181, -10.517], [-10.069, 0.002, -10.517], [-3.775, 2.183, -10.521], [-1.26, 2.181, -10.516], [-8.813, 2.182, -10.511], [-7.554, -0.002, -10.511], [-11.33, 2.183, -10.515], [-5.034, 0.003, -10.516], [-3.774, 0.729, -10.02], [-5.035, 2.908, -10.021], [-10.073, -1.452, -10.015], [-7.552, 2.908, -10.017], [-2.518, 2.91, -10.02], [-8.812, 0.726, -10.014], [-1.26, 0.729, -10.017], [-6.295, 0.726, -10.014], [-11.331, 0.727, -10.019], [-10.069, -1.455, -8.469], [-2.516, 2.904, -8.475], [-8.811, 0.727, -8.468], [-3.777, 0.726, -8.475], [-6.295, 0.727, -8.472], [-1.26, 0.728, -8.473], [-7.555, 2.905, -8.473], [-5.033, 2.908, -8.476], [-11.331, 0.728, -8.473], [-3.774, 3.632, -7.961], [-8.811, -0.727, -7.955], [-2.519, 1.45, -7.959], [-5.036, 1.456, -7.961], [-10.071, 1.451, -7.957], [-1.259, 3.635, -7.96], [-6.293, -0.728, -7.962], [-7.551, 1.453, -7.959], [-11.329, -0.728, -7.96], [-6.294, -0.725, -6.417], [-8.813, -0.724, -6.416], [-3.777, 3.635, -6.42], [-5.035, 1.454, -6.417], [-2.521, 1.455, -6.42], [-11.329, -0.723, -6.418], [-1.262, 3.635, -6.42], [-7.554, 1.454, -6.418], [-10.07, 1.454, -6.418], [-11.33, 2.182, -5.906], [-8.813, 2.183, -5.905], [-5.033, 0.0, -5.903], [-1.262, 2.181, -5.904], [-6.294, 2.18, -5.905], [-3.776, 2.183, -5.905], [-10.07, 0.002, -5.904], [-7.554, 0.002, -5.902], [-2.519, 0.002, -5.907], [-0.002, -0.001, -4.364], [-7.554, 0.0, -4.363], [-1.258, 2.18, -4.364], [-8.811, 2.179, -4.367], [-5.037, -0.001, -4.364], [-6.295, 2.18, -4.366], [-3.776, 2.181, -4.367], [-10.07, 0.0, -4.364], [-2.518, 0.0, -4.368], [-5.035, 2.906, -3.852], [-2.518, 2.906, -3.853], [-3.777, 0.727, -3.854], [0.0, 2.906, -3.852], [-1.26, 0.726, -3.853], [-8.812, 0.727, -3.852], [-10.071, -1.455, -3.854], [-6.295, 0.726, -3.854], [-7.554, -1.453, -3.852], [-5.036, 2.907, -2.313], [-2.518, 2.907, -2.313], [-3.777, 0.727, -2.313], [0.0, 2.907, -2.313], [-1.259, 0.727, -2.313], [-8.812, 0.727, -2.313], [-10.071, -1.454, -2.313], [-6.294, 0.727, -2.313], [-7.553, -1.454, -2.313], [-3.777, -0.727, -1.799], [-1.259, 3.634, -1.799], [-2.518, 1.454, -1.799], [-10.071, 1.454, -1.799], [0.0, 1.454, -1.799], [-7.553, 1.454, -1.799], [-8.812, -0.727, -1.799], [-5.036, 1.454, -1.799], [-6.294, -0.727, -1.799], [-3.777, -0.727, -0.257], [-1.259, 3.634, -0.257], [-2.518, 1.454, -0.257], [-10.071, 1.454, -0.257], [0.0, 1.454, -0.257], [-7.553, 1.454, -0.257], [-8.812, -0.727, -0.257], [-5.036, 1.454, -0.257], [-6.294, -0.727, -0.257], [-2.518, 0.0, 0.257], [0.0, 4.361, 0.257], [-1.259, 2.18, 0.257], [-8.812, 2.18, 0.257], [-10.071, 0.0, 0.257], [-6.294, 2.18, 0.257], [-7.553, 0.0, 0.257], [-3.777, 2.18, 0.257], [-5.036, 0.0, 0.257], [-2.518, 0.0, 1.799], [0.0, 4.361, 1.799], [-1.259, 2.18, 1.799], [-8.812, 2.18, 1.799], [-10.071, 0.0, 1.799], [-6.294, 2.18, 1.799], [-7.553, 0.0, 1.799], [-3.777, 2.18, 1.799], [-5.036, 0.0, 1.799], [-1.259, 0.727, 2.313], [-10.071, -1.454, 2.313], [0.0, 2.907, 2.313], [-7.553, -1.454, 2.313], [-8.812, 0.727, 2.313], [-5.036, 2.907, 2.313], [-6.294, 0.727, 2.313], [-2.518, 2.907, 2.313], [-3.777, 0.727, 2.313], [-1.256, 0.727, 3.854], [-10.067, -1.453, 3.854], [0.002, 2.91, 3.853], [-7.552, -1.454, 3.854], [-8.812, 0.727, 3.854], [-5.038, 2.908, 3.854], [-6.298, 0.727, 3.854], [-2.519, 2.907, 3.855], [-3.777, 0.728, 3.856], [0.004, 1.455, 4.364], [-6.294, -0.726, 4.367], [-1.258, 3.634, 4.366], [-3.778, 3.634, 4.367], [-8.81, -0.725, 4.368], [-2.517, 1.453, 4.367], [-5.038, 1.455, 4.365], [-10.07, 1.454, 4.366], [-7.555, 1.454, 4.368], [-11.327, -0.725, 5.903], [-6.294, -0.724, 5.906], [-5.036, 1.453, 5.905], [-1.259, 3.633, 5.904], [-3.78, -0.728, 5.908], [-2.517, 1.453, 5.908], [-8.812, -0.725, 5.907], [-10.069, 1.455, 5.904], [-7.556, 1.457, 5.904], [-7.553, 0.002, 6.421], [-6.294, 2.182, 6.418], [-8.813, 2.182, 6.42], [-2.518, -0.003, 6.422], [-11.33, -2.18, 6.419], [-3.778, 2.18, 6.421], [-10.07, 0.002, 6.42], [-1.256, 2.18, 6.417], [-5.036, 0.002, 6.421], [-6.294, 2.185, 7.961], [-7.554, 0.002, 7.962], [-8.814, 2.182, 7.961], [-2.518, -0.001, 7.964], [-5.038, -0.001, 7.964], [-11.329, -2.181, 7.962], [-10.072, 0.003, 7.963], [-3.777, 2.178, 7.964], [-1.259, 2.182, 7.961], [-8.812, 0.727, 8.474], [-3.776, 0.725, 8.48], [-6.298, 0.731, 8.474], [-7.554, 2.909, 8.471], [-10.073, -1.452, 8.476], [-5.034, 2.905, 8.476], [-11.33, 0.729, 8.473], [-2.518, 2.908, 8.475], [-1.258, 0.726, 8.473], [-3.779, 0.726, 10.024], [-6.293, 0.728, 10.018], [-8.808, 0.731, 10.017], [-10.069, -1.452, 10.018], [-7.552, -1.449, 10.015], [-2.518, 2.905, 10.019], [-11.33, 0.73, 10.017], [-1.26, 0.727, 10.019], [-5.036, 2.906, 10.021], [-3.778, -0.73, 10.52], [-2.517, 1.451, 10.52], [-10.068, 1.456, 10.512], [-6.295, -0.726, 10.517], [-7.551, 1.458, 10.515], [-8.812, -0.722, 10.512], [-5.036, 1.452, 10.524], [-1.259, 3.636, 10.516], [-11.327, -0.726, 10.51], [-2.52, 1.437, 11.896], [-3.784, -0.731, 11.894], [-10.072, 1.444, 11.886], [-5.032, 1.438, 11.899], [-7.548, 1.463, 11.888], [0.013, 1.452, 11.884], [-1.257, 3.643, 11.89], [-8.821, -0.726, 11.885], [-6.287, -0.717, 11.89], [-5.868, 2.298, 14.953], [-8.132, 0.118, 14.951], [-3.601, 0.119, 14.955], [-1.336, 2.299, 14.955], [-10.4, 2.3, 14.952], [-1.338, 0.119, 16.257], [-5.871, 0.119, 16.256], [-8.137, 2.299, 16.255], [-3.605, 2.3, 16.257], [-10.402, 0.12, 16.255], [-8.136, 0.117, 17.516], [-5.871, 2.298, 17.516], [-3.604, 0.118, 17.516], [-10.401, 2.298, 17.516], [-1.337, 2.298, 17.516], [-1.339, 0.118, 18.834], [-10.403, 0.118, 18.831], [-5.871, 0.118, 18.833], [-3.605, 2.298, 18.832], [-8.137, 2.298, 18.831], [-3.606, 0.119, 20.153], [-1.34, 2.299, 20.153], [-8.138, 0.119, 20.154], [-5.872, 2.299, 20.154], [-10.404, 2.299, 20.154], [-1.339, 0.118, 21.451], [-10.403, 0.118, 21.451], [-5.87, 0.118, 21.451], [-3.604, 2.298, 21.451], [-8.136, 2.298, 21.451], [-3.606, 0.117, 22.791], [-1.34, 2.298, 22.791], [-8.137, 0.117, 22.792], [-5.872, 2.298, 22.792], [-10.403, 2.298, 22.792], [-5.873, 0.118, 24.093], [-3.607, 2.299, 24.093], [-10.405, 0.118, 24.093], [-8.139, 2.299, 24.093], [-1.341, 0.118, 24.093], [-3.606, 0.117, 25.409], [-1.34, 2.298, 25.409], [-8.138, 0.117, 25.41], [-5.872, 2.297, 25.409], [-10.404, 2.298, 25.41]]}, "structure_relaxed_in_r2scan": {"lattice_angstrom": [[0.0, 4.361, 0.0], [-11.33, -2.18, 0.0], [-0.333, 1.259, 44.71]], "species": ["Si", "Si", "Si", "Si", "Si", "W", "W", "W", "W", "W", "Si", "Si", "Si", "Si", "Si", "F", "F", "F", "F", "F", "F", "F", "F", "F", "C", "C", "C", "C", "C", "C", "C", "C", "C", "C", "C", "C", "C", "C", "C", "C", "C", "C", "C", "C", "C", "C", "C", "C", "C", "C", "C", "C", "C", "C", "C", "C", "C", "C", "C", "C", "C", "C", "C", "C", "C", "C", "C", "C", "C", "C", "C", "C", "C", "C", "C", "C", "C", "C", "C", "C", "C", "C", "C", "C", "C", "C", "C", "C", "C", "C", "C", "C", "C", "C", "C", "C", "C", "C", "C", "C", "C", "C", "C", "C", "C", "C", "C", "C", "C", "C", "C", "C", "C", "C", "C", "C", "C", "C", "C", "C", "C", "C", "C", "C", "C", "C", "C", "C", "C", "C", "C", "C", "C", "C", "C", "C", "C", "C", "C", "C", "C", "C", "C", "C", "C", "C", "C", "C", "C", "C", "C", "C", "C", "C", "C", "C", "C", "C", "C", "C", "C", "C", "C", "C", "C", "C", "C", "C", "C", "C", "C", "C", "C", "C", "C", "C", "C", "C", "C", "C", "C", "C", "C", "C", "C", "C", "C", "C", "C", "C", "C", "C", "C", "C", "C", "C", "C", "C", "C", "C", "C", "C", "C", "C", "C", "C", "C", "C", "C", "C", "C", "C", "C", "C", "C", "C", "C", "C", "C", "C", "C", "C", "F", "F", "F", "F", "F", "F", "F", "F", "F", "Si", "Si", "Si", "Si", "Si", "W", "W", "W", "W", "W", "Si", "Si", "Si", "Si", "Si", "Si", "Si", "Si", "Si", "Si", "W", "W", "W", "W", "W", "Si", "Si", "Si", "Si", "Si", "Si", "Si", "Si", "Si", "Si", "W", "W", "W", "W", "W", "Si", "Si", "Si", "Si", "Si"], "cartesian_positions_angstrom": [[-5.536, 3.242, -17.826], [-3.27, 1.062, -17.826], [-1.004, 3.242, -17.827], [-7.802, 1.062, -17.827], [-10.068, -1.119, -17.826], [-3.27, 3.242, -16.56], [-5.536, 1.061, -16.559], [-1.004, 1.062, -16.56], [-7.802, -1.118, -16.56], [-10.068, 1.061, -16.56], [-3.27, 1.061, -15.249], [-5.536, 3.241, -15.249], [-1.004, 3.243, -15.25], [-7.804, 1.063, -15.25], [-10.067, -1.121, -15.248], [-7.553, 0.001, -11.89], [-10.071, 0.0, -11.891], [-1.26, 2.179, -11.89], [-11.329, 2.181, -11.89], [-3.774, 2.179, -11.889], [-2.517, 0.001, -11.891], [-6.295, 2.178, -11.89], [-5.036, 0.002, -11.89], [-8.813, 2.179, -11.89], [-2.517, 0.001, -10.53], [-6.294, 2.18, -10.529], [-10.071, 0.0, -10.53], [-3.776, 2.181, -10.529], [-1.259, 2.18, -10.53], [-8.812, 2.18, -10.53], [-7.554, 0.0, -10.53], [-11.329, 2.181, -10.53], [-5.035, -0.0, -10.529], [-3.776, 0.727, -10.026], [-5.035, 2.907, -10.026], [-10.07, -1.453, -10.026], [-7.554, 2.907, -10.026], [-2.517, 2.907, -10.026], [-8.813, 0.727, -10.026], [-1.258, 0.727, -10.026], [-6.294, 0.726, -10.026], [-11.33, 0.727, -10.026], [-10.071, -1.453, -8.48], [-2.517, 2.907, -8.48], [-8.812, 0.726, -8.479], [-3.776, 0.727, -8.479], [-6.295, 0.727, -8.479], [-1.259, 0.727, -8.479], [-7.553, 2.907, -8.479], [-5.035, 2.908, -8.478], [-11.33, 0.727, -8.479], [-3.776, 3.635, -7.964], [-8.812, -0.727, -7.964], [-2.518, 1.454, -7.965], [-5.036, 1.453, -7.964], [-10.071, 1.454, -7.964], [-1.259, 3.634, -7.964], [-6.295, -0.727, -7.964], [-7.554, 1.454, -7.964], [-11.33, -0.727, -7.965], [-6.294, -0.727, -6.423], [-8.812, -0.727, -6.423], [-3.776, 3.634, -6.423], [-5.035, 1.453, -6.423], [-2.518, 1.454, -6.423], [-11.33, -0.727, -6.423], [-1.259, 3.634, -6.422], [-7.554, 1.454, -6.423], [-10.071, 1.453, -6.422], [-11.329, 2.18, -5.909], [-8.812, 2.181, -5.909], [-5.035, -0.001, -5.909], [-1.259, 2.18, -5.909], [-6.294, 2.18, -5.909], [-3.776, 2.18, -5.91], [-10.071, -0.001, -5.909], [-7.553, 0.0, -5.909], [-2.518, 0.0, -5.909], [-0.0, -0.0, -4.367], [-7.554, -0.0, -4.367], [-1.259, 2.18, -4.368], [-8.812, 2.18, -4.368], [-5.036, -0.0, -4.367], [-6.294, 2.181, -4.367], [-3.776, 2.18, -4.368], [-10.071, -0.0, -4.368], [-2.518, 0.0, -4.367], [-5.035, 2.907, -3.854], [-2.517, 2.908, -3.854], [-3.777, 0.727, -3.854], [-0.0, 2.907, -3.854], [-1.259, 0.727, -3.854], [-8.812, 0.727, -3.854], [-10.071, -1.454, -3.854], [-6.295, 0.727, -3.854], [-7.553, -1.454, -3.854], [-5.036, 2.907, -2.313], [-2.518, 2.907, -2.313], [-3.777, 0.727, -2.313], [0.0, 2.907, -2.313], [-1.259, 0.727, -2.313], [-8.812, 0.727, -2.313], [-10.071, -1.454, -2.313], [-6.294, 0.727, -2.313], [-7.553, -1.454, -2.313], [-3.777, -0.727, -1.799], [-1.259, 3.634, -1.799], [-2.518, 1.454, -1.799], [-10.071, 1.454, -1.799], [0.0, 1.454, -1.799], [-7.553, 1.454, -1.799], [-8.812, -0.727, -1.799], [-5.036, 1.454, -1.799], [-6.294, -0.727, -1.799], [-3.777, -0.727, -0.257], [-1.259, 3.634, -0.257], [-2.518, 1.454, -0.257], [-10.071, 1.454, -0.257], [0.0, 1.454, -0.257], [-7.553, 1.454, -0.257], [-8.812, -0.727, -0.257], [-5.036, 1.454, -0.257], [-6.294, -0.727, -0.257], [-2.518, 0.0, 0.257], [0.0, 4.361, 0.257], [-1.259, 2.18, 0.257], [-8.812, 2.18, 0.257], [-10.071, 0.0, 0.257], [-6.294, 2.18, 0.257], [-7.553, 0.0, 0.257], [-3.777, 2.18, 0.257], [-5.036, 0.0, 0.257], [-2.518, 0.0, 1.799], [0.0, 4.361, 1.799], [-1.259, 2.18, 1.799], [-8.812, 2.18, 1.799], [-10.071, 0.0, 1.799], [-6.294, 2.18, 1.799], [-7.553, 0.0, 1.799], [-3.777, 2.18, 1.799], [-5.036, 0.0, 1.799], [-1.259, 0.727, 2.313], [-10.071, -1.454, 2.313], [0.0, 2.907, 2.313], [-7.553, -1.454, 2.313], [-8.812, 0.727, 2.313], [-5.036, 2.907, 2.313], [-6.294, 0.727, 2.313], [-2.518, 2.907, 2.313], [-3.777, 0.727, 2.313], [-1.259, 0.727, 3.852], [-10.07, -1.454, 3.852], [-0.0, 2.907, 3.853], [-7.553, -1.454, 3.853], [-8.812, 0.727, 3.853], [-5.036, 2.907, 3.852], [-6.295, 0.726, 3.853], [-2.518, 2.907, 3.853], [-3.777, 0.727, 3.852], [0.0, 1.453, 4.366], [-6.294, -0.727, 4.367], [-1.259, 3.634, 4.366], [-3.777, 3.634, 4.366], [-8.811, -0.727, 4.366], [-2.518, 1.453, 4.366], [-5.036, 1.453, 4.366], [-10.071, 1.454, 4.366], [-7.554, 1.453, 4.366], [-11.33, -0.728, 5.906], [-6.294, -0.727, 5.907], [-5.035, 1.453, 5.906], [-1.259, 3.634, 5.907], [-3.777, -0.727, 5.907], [-2.518, 1.452, 5.906], [-8.812, -0.727, 5.907], [-10.07, 1.453, 5.907], [-7.553, 1.454, 5.907], [-7.553, -0.0, 6.42], [-6.294, 2.18, 6.42], [-8.812, 2.18, 6.421], [-2.518, -0.001, 6.42], [-11.33, -2.181, 6.42], [-3.777, 2.18, 6.42], [-10.071, -0.0, 6.42], [-1.259, 2.179, 6.42], [-5.035, -0.0, 6.42], [-6.294, 2.18, 7.961], [-7.554, -0.001, 7.96], [-8.812, 2.18, 7.961], [-2.518, -0.001, 7.96], [-5.035, -0.001, 7.96], [-11.33, -2.181, 7.96], [-10.072, -0.001, 7.96], [-3.776, 2.18, 7.96], [-1.259, 2.18, 7.96], [-8.813, 0.726, 8.474], [-3.776, 0.726, 8.475], [-6.294, 0.726, 8.474], [-7.553, 2.907, 8.474], [-10.071, -1.455, 8.474], [-5.035, 2.906, 8.475], [-11.33, 0.726, 8.474], [-2.517, 2.906, 8.474], [-1.259, 0.726, 8.474], [-3.777, 0.726, 10.02], [-6.294, 0.727, 10.02], [-8.812, 0.726, 10.02], [-10.071, -1.455, 10.02], [-7.553, -1.454, 10.02], [-2.518, 2.906, 10.02], [-11.33, 0.725, 10.02], [-1.259, 0.727, 10.02], [-5.036, 2.906, 10.02], [-3.777, -0.729, 10.523], [-2.519, 1.453, 10.523], [-10.071, 1.452, 10.522], [-6.295, -0.727, 10.523], [-7.553, 1.453, 10.522], [-8.812, -0.728, 10.522], [-5.035, 1.453, 10.524], [-1.259, 3.634, 10.523], [-11.33, -0.728, 10.523], [-2.52, 1.451, 11.884], [-3.777, -0.73, 11.884], [-10.071, 1.452, 11.883], [-5.033, 1.452, 11.884], [-7.553, 1.453, 11.883], [-0.001, 1.45, 11.884], [-1.258, 3.635, 11.884], [-8.812, -0.729, 11.883], [-6.296, -0.726, 11.884], [-5.872, 2.322, 15.108], [-8.135, 0.142, 15.108], [-3.604, 0.144, 15.109], [-1.337, 2.32, 15.108], [-10.404, 2.324, 15.11], [-1.338, 0.141, 16.409], [-5.87, 0.141, 16.41], [-8.137, 2.322, 16.408], [-3.604, 2.323, 16.408], [-10.402, 0.142, 16.409], [-8.136, 0.141, 17.676], [-5.87, 2.322, 17.676], [-3.604, 0.142, 17.677], [-10.402, 2.322, 17.677], [-1.338, 2.321, 17.676], [-1.338, 0.141, 18.971], [-10.402, 0.141, 18.971], [-5.87, 0.141, 18.971], [-3.604, 2.322, 18.971], [-8.136, 2.321, 18.971], [-3.604, 0.141, 20.307], [-1.338, 2.321, 20.307], [-8.136, 0.141, 20.307], [-5.87, 2.321, 20.307], [-10.402, 2.321, 20.307], [-1.338, 0.141, 21.612], [-10.402, 0.141, 21.612], [-5.87, 0.141, 21.612], [-3.604, 2.321, 21.612], [-8.136, 2.321, 21.612], [-3.604, 0.14, 22.942], [-1.338, 2.321, 22.942], [-8.136, 0.14, 22.942], [-5.87, 2.321, 22.942], [-10.401, 2.321, 22.942], [-5.869, 0.14, 24.248], [-3.603, 2.321, 24.248], [-10.401, 0.14, 24.248], [-8.135, 2.321, 24.248], [-1.337, 0.14, 24.248], [-3.604, 0.14, 25.585], [-1.338, 2.321, 25.585], [-8.136, 0.14, 25.585], [-5.869, 2.321, 25.585], [-10.401, 2.321, 25.585]]}}, {"contact_face": "(110)", "contact_strains_percent": [-3.2, -4.0], "area_angstrom2": 32.9, "formula": "C132F12Si24W12", "electron_barrier_eV": 0.68, "hole_barrier_eV": 4.62, "interface_energy_J_per_m2": -3.31, "k_mesh": [6, 4, 1], "largest_force_eV_per_angstrom": 0.114, "relaxation_settled": true, "thickest_mixed_layer_angstrom": 0.0, "contact_atoms": 36, "contact_atoms_over_3.6_angstrom_from_the_semiconductors": 36, "structure_from_the_learned_potential": {"lattice_angstrom": [[0.0, 4.361, 0.0], [-7.553, 0.0, 0.0], [3.055, 0.342, 40.991]], "species": ["Si", "Si", "Si", "Si", "W", "W", "W", "W", "Si", "Si", "Si", "Si", "F", "F", "F", "F", "F", "F", "C", "C", "C", "C", "C", "C", "C", "C", "C", "C", "C", "C", "C", "C", "C", "C", "C", "C", "C", "C", "C", "C", "C", "C", "C", "C", "C", "C", "C", "C", "C", "C", "C", "C", "C", "C", "C", "C", "C", "C", "C", "C", "C", "C", "C", "C", "C", "C", "C", "C", "C", "C", "C", "C", "C", "C", "C", "C", "C", "C", "C", "C", "C", "C", "C", "C", "C", "C", "C", "C", "C", "C", "C", "C", "C", "C", "C", "C", "C", "C", "C", "C", "C", "C", "C", "C", "C", "C", "C", "C", "C", "C", "C", "C", "C", "C", "C", "C", "C", "C", "C", "C", "C", "C", "C", "C", "C", "C", "C", "C", "C", "C", "C", "C", "C", "C", "C", "C", "C", "C", "C", "C", "C", "C", "C", "C", "C", "C", "C", "C", "C", "C", "F", "F", "F", "F", "F", "F", "Si", "Si", "Si", "Si", "W", "W", "W", "W", "Si", "Si", "Si", "Si", "Si", "Si", "W", "W", "Si", "Si", "Si", "Si", "W", "W", "Si", "Si"], "cartesian_positions_angstrom": [[-3.107, 1.07, -17.066], [-1.84, 3.237, -17.068], [-6.884, 3.25, -17.066], [-5.616, 1.056, -17.068], [-4.363, 3.245, -17.146], [-0.586, 1.064, -17.146], [-2.473, 4.332, -14.91], [-6.25, 2.152, -14.91], [-3.743, 2.173, -14.735], [0.034, 4.353, -14.735], [-1.202, 2.133, -14.726], [-4.979, 4.313, -14.726], [-2.516, -0.002, -11.912], [-6.29, 2.173, -11.914], [-1.256, 2.187, -11.891], [-3.772, 2.186, -11.891], [-5.04, -0.001, -11.894], [-7.544, 0.011, -11.89], [-6.29, 2.18, -10.522], [-2.515, 0.002, -10.519], [-1.255, 2.185, -10.509], [-3.777, 2.181, -10.512], [-5.035, 4.362, -10.515], [0.004, 4.364, -10.511], [-5.034, 2.91, -10.02], [-2.518, 2.908, -10.018], [-6.29, 0.728, -10.02], [-1.256, 0.73, -10.018], [0.006, 2.91, -10.019], [-3.777, 0.727, -10.019], [-5.035, 2.907, -8.473], [-1.257, 0.727, -8.471], [-3.775, 0.728, -8.472], [-6.294, 0.73, -8.475], [-2.518, 2.906, -8.472], [-7.548, 2.909, -8.473], [-2.515, 1.452, -7.96], [0.002, 1.456, -7.959], [-1.258, 3.634, -7.961], [-3.776, 3.635, -7.96], [-6.291, 3.637, -7.957], [-5.035, 1.454, -7.958], [-2.518, 1.456, -6.421], [-6.294, 3.637, -6.418], [-0.001, 1.455, -6.418], [-3.778, 3.633, -6.421], [-1.262, 3.631, -6.421], [-5.038, 1.456, -6.417], [-1.26, 2.179, -5.905], [-5.034, 0.001, -5.905], [-6.296, 2.184, -5.904], [-2.519, 4.363, -5.907], [-7.557, -0.0, -5.909], [-3.777, 2.18, -5.904], [-5.037, 4.362, -4.364], [-1.258, 2.181, -4.364], [-0.001, 4.362, -4.368], [-6.297, 2.182, -4.363], [-2.519, -0.002, -4.365], [-3.779, 2.183, -4.363], [-3.776, 0.728, -3.851], [-5.039, 2.908, -3.849], [-1.26, 0.726, -3.851], [-2.517, 2.906, -3.849], [-6.296, 0.728, -3.851], [-7.555, 2.91, -3.849], [-3.777, 0.727, -2.313], [-5.036, 2.907, -2.313], [-1.259, 0.727, -2.313], [-2.518, 2.907, -2.313], [-6.294, 0.727, -2.313], [-7.553, 2.907, -2.313], [-2.518, 1.454, -1.799], [-3.777, 3.634, -1.799], [0.0, 1.454, -1.799], [-1.259, 3.634, -1.799], [-5.036, 1.454, -1.799], [-6.294, 3.634, -1.799], [-2.518, 1.454, -0.257], [-3.777, 3.634, -0.257], [0.0, 1.454, -0.257], [-1.259, 3.634, -0.257], [-5.036, 1.454, -0.257], [-6.294, 3.634, -0.257], [-1.259, 2.18, 0.257], [-2.518, 4.361, 0.257], [-6.294, 2.18, 0.257], [0.0, 4.361, 0.257], [-3.777, 2.18, 0.257], [-5.036, 4.361, 0.257], [-1.259, 2.18, 1.799], [-2.518, 4.361, 1.799], [-6.294, 2.18, 1.799], [0.0, 4.361, 1.799], [-3.777, 2.18, 1.799], [-5.036, 4.361, 1.799], [0.0, 2.907, 2.313], [-1.259, 0.727, 2.313], [-5.036, 2.907, 2.313], [-6.294, 0.727, 2.313], [-2.518, 2.907, 2.313], [-3.777, 0.727, 2.313], [-0.004, 2.905, 3.85], [-1.261, 0.722, 3.852], [-5.038, 2.91, 3.849], [-6.298, 0.725, 3.85], [-2.519, 2.907, 3.85], [-3.778, 0.727, 3.851], [-3.778, 3.634, 4.362], [-6.298, 3.632, 4.358], [-2.518, 1.453, 4.363], [-5.039, 1.455, 4.357], [-1.26, 3.63, 4.364], [-7.556, 1.452, 4.362], [-3.779, 3.635, 5.901], [-5.039, 1.453, 5.899], [-6.296, 3.631, 5.899], [-2.522, 1.454, 5.905], [-1.263, 3.629, 5.903], [-0.003, 1.448, 5.903], [-6.298, 2.178, 6.414], [-1.26, 2.176, 6.414], [-5.038, 4.36, 6.41], [-3.781, 2.181, 6.412], [-2.519, 4.36, 6.41], [-0.003, -0.006, 6.412], [-5.04, 4.358, 7.95], [-6.3, 2.176, 7.955], [-1.26, 2.176, 7.954], [0.001, 4.359, 7.953], [-2.521, -0.001, 7.949], [-3.78, 2.179, 7.952], [-6.294, 0.724, 8.467], [-0.004, 2.907, 8.464], [-2.518, 2.906, 8.465], [-3.781, 0.724, 8.458], [-5.04, 2.903, 8.464], [-1.26, 0.72, 8.462], [-3.783, 0.719, 10.006], [-2.521, 2.903, 10.014], [-1.263, 0.725, 10.008], [-5.043, 2.901, 10.01], [-6.301, 0.724, 10.012], [-0.003, 2.904, 10.011], [-2.524, 1.446, 10.499], [-3.784, 3.626, 10.504], [-6.298, 3.631, 10.504], [-0.006, 1.451, 10.502], [-1.261, 3.633, 10.508], [-5.04, 1.448, 10.51], [-3.774, 3.619, 11.887], [-2.525, 1.444, 11.879], [-6.293, 3.636, 11.886], [-0.009, 1.455, 11.883], [-1.256, 3.637, 11.9], [-5.024, 1.45, 11.902], [-0.038, 1.39, 14.679], [-3.814, 3.57, 14.679], [-6.354, 3.606, 14.684], [-2.577, 1.426, 14.683], [-5.083, 1.408, 14.85], [-1.307, 3.589, 14.85], [-6.972, 0.318, 17.088], [-3.195, 2.499, 17.088], [-5.716, 2.505, 17.01], [-1.94, 0.324, 17.01], [-4.45, 0.311, 17.011], [-0.673, 2.491, 17.011], [-2.565, 1.405, 19.322], [-6.342, 3.585, 19.322], [-1.309, 3.588, 19.331], [-5.085, 1.408, 19.331], [-3.827, 3.59, 19.322], [-0.05, 1.41, 19.322], [-4.454, 0.313, 21.61], [-0.677, 2.494, 21.61], [-3.197, 2.496, 21.602], [-6.974, 0.316, 21.602], [-5.715, 2.499, 21.611], [-1.939, 0.318, 21.611]]}, "structure_relaxed_in_r2scan": {"lattice_angstrom": [[0.0, 4.361, 0.0], [-7.553, 0.0, 0.0], [3.038, 0.405, 42.214]], "species": ["Si", "Si", "Si", "Si", "W", "W", "W", "W", "Si", "Si", "Si", "Si", "F", "F", "F", "F", "F", "F", "C", "C", "C", "C", "C", "C", "C", "C", "C", "C", "C", "C", "C", "C", "C", "C", "C", "C", "C", "C", "C", "C", "C", "C", "C", "C", "C", "C", "C", "C", "C", "C", "C", "C", "C", "C", "C", "C", "C", "C", "C", "C", "C", "C", "C", "C", "C", "C", "C", "C", "C", "C", "C", "C", "C", "C", "C", "C", "C", "C", "C", "C", "C", "C", "C", "C", "C", "C", "C", "C", "C", "C", "C", "C", "C", "C", "C", "C", "C", "C", "C", "C", "C", "C", "C", "C", "C", "C", "C", "C", "C", "C", "C", "C", "C", "C", "C", "C", "C", "C", "C", "C", "C", "C", "C", "C", "C", "C", "C", "C", "C", "C", "C", "C", "C", "C", "C", "C", "C", "C", "C", "C", "C", "C", "C", "C", "C", "C", "C", "C", "C", "C", "F", "F", "F", "F", "F", "F", "Si", "Si", "Si", "Si", "W", "W", "W", "W", "Si", "Si", "Si", "Si", "Si", "Si", "W", "W", "Si", "Si", "Si", "Si", "W", "W", "Si", "Si"], "cartesian_positions_angstrom": [[-3.063, 1.016, -17.666], [-1.808, 3.206, -17.666], [-6.839, 3.197, -17.667], [-5.585, 1.026, -17.668], [-4.324, 3.202, -17.718], [-0.547, 1.021, -17.718], [-2.434, 4.291, -15.49], [-6.21, 2.111, -15.493], [-3.716, 2.139, -15.343], [0.061, 4.32, -15.344], [-1.152, 2.082, -15.343], [-4.929, 4.263, -15.344], [-2.519, 0.004, -11.89], [-6.294, 2.177, -11.894], [-1.26, 2.179, -11.885], [-3.778, 2.18, -11.889], [-5.042, 0.001, -11.888], [-7.552, 0.001, -11.887], [-6.293, 2.178, -10.533], [-2.518, -0.002, -10.529], [-1.257, 2.179, -10.525], [-3.776, 2.178, -10.528], [-5.035, 4.359, -10.527], [0.001, 4.359, -10.526], [-5.036, 2.904, -10.027], [-2.518, 2.907, -10.026], [-6.294, 0.727, -10.026], [-1.26, 0.724, -10.026], [0.004, 2.905, -10.026], [-3.776, 0.725, -10.026], [-5.035, 2.906, -8.479], [-1.258, 0.726, -8.477], [-3.776, 0.727, -8.478], [-6.292, 0.726, -8.478], [-2.518, 2.907, -8.478], [-7.551, 2.906, -8.477], [-2.516, 1.454, -7.965], [0.002, 1.452, -7.964], [-1.258, 3.632, -7.966], [-3.777, 3.634, -7.966], [-6.292, 3.634, -7.965], [-5.034, 1.453, -7.964], [-2.515, 1.452, -6.424], [-6.291, 3.633, -6.423], [0.004, 1.452, -6.423], [-3.773, 3.633, -6.425], [-1.256, 3.632, -6.424], [-5.032, 1.453, -6.423], [-1.256, 2.179, -5.911], [-5.032, -0.001, -5.911], [-6.291, 2.179, -5.909], [-2.514, 4.36, -5.91], [-7.55, -0.002, -5.91], [-3.773, 2.18, -5.91], [-5.033, 4.36, -4.369], [-1.256, 2.179, -4.369], [0.002, 4.36, -4.369], [-6.292, 2.18, -4.368], [-2.515, -0.001, -4.368], [-3.774, 2.179, -4.369], [-3.774, 0.725, -3.855], [-5.032, 2.906, -3.855], [-1.256, 0.726, -3.855], [-2.515, 2.906, -3.855], [-6.292, 0.726, -3.855], [-7.551, 2.907, -3.855], [-3.777, 0.727, -2.313], [-5.036, 2.907, -2.313], [-1.259, 0.727, -2.313], [-2.518, 2.907, -2.313], [-6.294, 0.727, -2.313], [-7.553, 2.907, -2.313], [-2.518, 1.454, -1.799], [-3.777, 3.634, -1.799], [0.0, 1.454, -1.799], [-1.259, 3.634, -1.799], [-5.036, 1.454, -1.799], [-6.294, 3.634, -1.799], [-2.518, 1.454, -0.257], [-3.777, 3.634, -0.257], [0.0, 1.454, -0.257], [-1.259, 3.634, -0.257], [-5.036, 1.454, -0.257], [-6.294, 3.634, -0.257], [-1.259, 2.18, 0.257], [-2.518, 4.361, 0.257], [-6.294, 2.18, 0.257], [0.0, 4.361, 0.257], [-3.777, 2.18, 0.257], [-5.036, 4.361, 0.257], [-1.259, 2.18, 1.799], [-2.518, 4.361, 1.799], [-6.294, 2.18, 1.799], [0.0, 4.361, 1.799], [-3.777, 2.18, 1.799], [-5.036, 4.361, 1.799], [0.0, 2.907, 2.313], [-1.259, 0.727, 2.313], [-5.036, 2.907, 2.313], [-6.294, 0.727, 2.313], [-2.518, 2.907, 2.313], [-3.777, 0.727, 2.313], [-0.001, 2.907, 3.852], [-1.26, 0.726, 3.853], [-5.036, 2.907, 3.853], [-6.295, 0.727, 3.853], [-2.518, 2.907, 3.853], [-3.777, 0.727, 3.853], [-3.777, 3.633, 4.367], [-6.296, 3.634, 4.367], [-2.518, 1.453, 4.368], [-5.036, 1.454, 4.367], [-1.26, 3.633, 4.368], [-7.554, 1.454, 4.366], [-3.777, 3.634, 5.908], [-5.036, 1.453, 5.907], [-6.295, 3.634, 5.907], [-2.519, 1.453, 5.909], [-1.26, 3.633, 5.907], [-0.001, 1.452, 5.907], [-6.295, 2.179, 6.42], [-1.26, 2.18, 6.422], [-5.036, 4.36, 6.42], [-3.779, 2.18, 6.422], [-2.518, 4.36, 6.423], [-0.002, -0.002, 6.421], [-5.035, 4.361, 7.961], [-6.294, 2.179, 7.962], [-1.26, 2.18, 7.963], [-0.0, 4.36, 7.962], [-2.518, -0.0, 7.964], [-3.778, 2.18, 7.963], [-6.294, 0.726, 8.477], [-0.0, 2.906, 8.475], [-2.519, 2.907, 8.477], [-3.778, 0.727, 8.477], [-5.037, 2.907, 8.477], [-1.259, 0.726, 8.476], [-3.777, 0.726, 10.022], [-2.518, 2.906, 10.022], [-1.26, 0.726, 10.022], [-5.036, 2.907, 10.022], [-6.296, 0.727, 10.022], [0.001, 2.907, 10.022], [-2.519, 1.452, 10.525], [-3.777, 3.634, 10.524], [-6.294, 3.634, 10.524], [-0.002, 1.453, 10.523], [-1.259, 3.633, 10.523], [-5.036, 1.453, 10.524], [-3.773, 3.636, 11.886], [-2.517, 1.456, 11.887], [-6.293, 3.636, 11.884], [-0.001, 1.454, 11.884], [-1.255, 3.632, 11.887], [-5.035, 1.456, 11.888], [-0.004, 1.397, 15.282], [-3.781, 3.578, 15.282], [-6.343, 3.638, 15.282], [-2.567, 1.458, 15.282], [-5.062, 1.428, 15.434], [-1.285, 3.608, 15.434], [-6.951, 0.337, 17.657], [-3.174, 2.517, 17.657], [-5.69, 2.513, 17.607], [-1.913, 0.332, 17.607], [-4.435, 0.341, 17.607], [-0.658, 2.521, 17.607], [-2.544, 1.426, 19.929], [-6.321, 3.606, 19.929], [-1.286, 3.607, 19.933], [-5.062, 1.426, 19.933], [-3.804, 3.607, 19.929], [-0.027, 1.427, 19.929], [-4.433, 0.335, 22.226], [-0.656, 2.516, 22.226], [-3.174, 2.516, 22.221], [-6.95, 0.336, 22.221], [-5.692, 2.517, 22.225], [-1.915, 0.337, 22.225]]}}], "run_times": ["structure search with the learned potential PET-MAD, 5 runs (136 to 276 atoms): 981 to 1,971 s each on 16 vCPUs (AMD EPYC).", "r²SCAN relaxation in our DFT code, 2 runs (180 to 276 atoms): 300 to 841 s each on 16 vCPUs (AMD EPYC).", "r²SCAN single point in our DFT code, 2 runs (180 to 276 atoms): 657 to 984 s each on 16 vCPUs (AMD EPYC)."]}